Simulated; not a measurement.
{"formula": "ZrCo4Zn", "space_group": "F-43m", "property": "magnetocrystalline anisotropy and orbital moments", "method": {"name": "r²SCAN with spin–orbit coupling, by second variation with a local stand-in for r²SCAN's exchange–correlation kernel in the spins' response", "program": "dft", "known_error": "We haven't tested its orbital moments against measurements."}, "notes": ["Orbital moments are means over a site's atoms, within atomic spheres, in second variation, and positive where parallel to the atom's spin.", "The finest k-mesh has 512 points, with 55 empty bands and a smearing of 0.1 eV.", "The remaining notes are on the crystal's structure and ground state.", "r²SCAN puts the magnetic metals Cr, Fe and Co too low in energy beside many of their compounds, so one that has been made can seem unstable, most of all where that element is among its competing phases.", "r²SCAN can give a metal moments that are too large, or that the real one lacks, and can choose the wrong order."], "values": {"anisotropy_constant_MJ_per_m3": null, "spin_magnetisation_T": 0.83, "orbital_moments_μB": {"spins along a": {"Zr": -0.015, "Co": 0.078}}}, "structure": {"cell": {"a": 6.778}, "sites": [["Zr", "4a", 0, 0, 0], ["Co", "16e", 0.6252, 0.6252, 0.6252], ["Zn", "4c", 0.25, 0.25, 0.25]], "relaxed_in": "r²SCAN", "starting_structure": "a calculated one, made by putting other elements into a structure from the Materials Project or the Crystallography Open Database and relaxing it with the learned potential PET-OMat"}, "ground_state": {"method": "r²SCAN", "program": "dft", "energy_above_hull_meV_per_atom": 14, "magnetic_order": "ferromagnetic"}, "notes_on_the_results": {"notes": ["Spin–orbit coupling is added to the collinear state by second variation. In r²SCAN the spin moments within atomic spheres are Zr −0.40, Co 1.68, Zn −0.04 μB.", "The crystal and its order are cubic, so to second order in the coupling no direction is favoured. The fourth-order constant that is left isn't calculated. In a metal it is usually some hundredths of a MJ/m³, but can be much more where an atom has a large orbital moment."]}, "run_times": {"this_property": ["r²SCAN single point with force-theorem magnetic anisotropy (6 atoms, 8×8×8 k-mesh, spin-polarised): 42 s on 4 vCPUs (AMD EPYC)."]}}